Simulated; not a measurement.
{"material": "amorphous Ge₂₆Se₆₅Te₉", "family": "selector and phase-change alloys", "design": {"base": "Se", "second": "Te", "second_percent": 9, "third": "Ge", "third_percent": 26, "fourth": null, "fourth_percent": 0}, "nominal_atomic_percent": {"Ge": 26.0, "Se": 65.0, "Te": 9.0}, "method": "One cell of this glass, which learned potentials quenched from the melt and DFT then relaxed. One cell's values scatter about the glass's. The melts were cooled under a load, which was chosen to bring six trial glasses near their measured densities. So fast a quench leaves more disorder than a real glass has, and the composition may really crystallise or unmix. VASP then calculated the cells in r²SCAN+rVV10 at one k-point, without spin. A cell counts as relaxed if no force is over 0.15 eV/Å. A learned potential proposes how the ions follow a strain or a field, and directions in which it slides are pinned. That can leave one cell's modulus a fifth too high. The moduli are Voigt's averages, an upper bound. Neighbours are counted within 0.4 Å of the sum of their covalent radii but not across four-membered rings, and their means are over the atoms. The mean bond length averages each kind of bond's median. The formation energy is from the elements' crystals and molecules, whose runs had their own cutoff and k-meshes, with no correction. The electrons' responses are plain r²SCAN's. The spectrum is of independent electrons on a finer mesh, with the empty bands raised by HSE06's shift. Tauc's line is fitted where α is 100,000 to 400,000 per cm. The index is at 1550 nm, from that spectrum alone. The index leaves out the defects' absorption, below the Tauc gap or under 0.25 eV in r²SCAN. A nearly gapless cell's index can be a fifth from the others'.", "check_against_measurements": {"summary": "Against measurements on chalcogenide films and glasses, this method's mean error, and its root-mean-square error in a change, were: density 3% low and 4% (32 cases, and 1 with no value); Young's modulus 14% low and 20% (32 cases); index 7% high and 11% (18 cases); dielectric constant κ 4% high and 24% (8 cases, and 2 with no value); Tauc gap 22% low and 29% (27 cases). Over amorphous materials of all sorts, they were 1% high and 2% for 50 bond lengths, and 1% high and 13% for 53 coordination numbers. Between like materials the Tauc gap did no better than predicting no change. There were too few cases to judge dielectric constant κ. No formation energy or thermal conductivity was compared.", "properties": {"density": {"bar": "met", "least_change_taken_as_resolved": "10%"}, "Young's modulus": {"bar": "missed, with an error in a change of 20%, against a bar of 13% and 44% for predicting no change", "least_change_taken_as_resolved": "22%"}, "refractive index": {"bar": "missed, with an error in a change of 11%, against a bar of 3.5% and 22% for predicting no change", "least_change_taken_as_resolved": "13%"}, "mean bond length": {"bar": "missed, with an error in a change of 2.7% among films, against a bar of 2% and 22% for predicting no change", "least_change_taken_as_resolved": "4%"}, "mean coordination number": {"bar": "missed, with an error in a change of 13% (15% among films), against a bar of 10% and 69% for predicting no change", "least_change_taken_as_resolved": "17%"}}, "failed": {"Tauc gap, between like materials": "an error in a change of 29%, against a bar of 9% and 24% for predicting no change"}}, "atoms_in_the_cell": {"Ge": 26, "Se": 65, "Te": 9}, "density_g_per_cm3": 4.316, "youngs_modulus_gpa": 12.204, "mean_coordination": 2.56, "mean_bond_length_angstrom": 2.416, "formation_energy_ev_per_atom": -0.133, "bulk_modulus_gpa": 11.576, "shear_modulus_gpa": 4.608, "failures": [], "structure_from_the_learned_potential": {"cubic_cell_side_angstrom": 14.544, "positions_angstrom": {"Ge": [[0.007, 8.491, 13.485], [3.457, 0.958, 14.237], [13.31, 10.061, 5.493], [3.575, 7.803, 14.035], [0.65, 13.004, 5.003], [1.16, 0.456, 2.142], [2.085, 1.155, 10.798], [2.149, 6.483, 4.794], [1.11, 5.993, 1.385], [6.147, 9.599, 11.578], [6.887, 1.261, 5.782], [7.548, 12.752, 11.639], [8.04, 10.811, 3.421], [4.718, 3.534, 9.814], [5.297, 9.603, 1.901], [10.14, 12.032, 5.209], [12.187, 6.608, 6.344], [12.577, 11.323, 12.14], [13.409, 2.986, 0.396], [10.432, 13.997, 10.86], [10.415, 2.916, 0.561], [6.435, 1.155, 12.237], [0.519, 4.649, 7.454], [9.245, 1.335, 3.306], [11.035, 8.361, 12.062], [4.142, 3.742, 6.177]], "Se": [[0.452, 4.555, 14.16], [0.381, 10.452, 7.206], [8.542, 2.968, 6.024], [0.099, 10.862, 13.21], [5.597, 13.918, 10.927], [4.381, 5.665, 4.828], [13.851, 11.509, 3.693], [8.509, 3.556, 3.728], [0.005, 4.413, 9.794], [13.038, 7.147, 12.228], [2.758, 2.52, 12.616], [6.444, 3.416, 11.5], [12.356, 13.697, 12.221], [9.242, 6.977, 12.64], [11.161, 10.269, 6.409], [7.118, 11.059, 13.207], [10.803, 14.129, 6.105], [2.393, 13.362, 13.904], [8.57, 4.405, 0.548], [4.806, 8.921, 4.151], [2.895, 2.007, 1.756], [14.468, 8.077, 1.265], [14.37, 12.738, 7.247], [7.038, 8.117, 1.161], [10.924, 1.07, 9.196], [7.373, 9.485, 9.614], [3.483, 6.17, 1.198], [4.773, 1.854, 4.898], [6.299, 11.745, 2.135], [0.305, 0.709, 4.342], [1.386, 6.783, 7.062], [1.919, 2.951, 6.609], [11.996, 3.618, 2.217], [3.972, 10.456, 11.17], [11.766, 2.915, 13.182], [1.885, 13.446, 11.119], [8.761, 0.172, 12.539], [3.81, 1.47, 9.182], [8.977, 2.384, 9.357], [8.618, 7.565, 7.06], [7.983, 8.454, 3.361], [13.301, 7.872, 4.602], [3.522, 9.99, 0.394], [9.894, 6.196, 5.731], [9.183, 12.148, 10.004], [5.64, 12.697, 7.554], [2.966, 12.531, 5.064], [10.144, 11.791, 2.856], [12.518, 7.25, 8.662], [11.396, 0.831, 4.236], [0.736, 5.01, 3.495], [5.875, 4.11, 7.83], [2.108, 12.878, 1.808], [6.817, 0.194, 7.886], [7.556, 14.408, 3.984], [7.955, 11.278, 5.743], [13.013, 4.374, 6.238], [5.854, 0.99, 14.517], [3.504, 9.21, 9.182], [12.641, 10.737, 9.841], [10.824, 10.304, 13.353], [9.493, 0.812, 1.025], [14.023, 0.705, 0.466], [1.874, 7.501, 12.433], [3.289, 5.383, 10.188]], "Te": [[5.86, 7.319, 12.901], [10.516, 4.515, 9.329], [10.009, 6.47, 0.511], [4.866, 7.124, 9.002], [2.275, 8.989, 4.131], [3.121, 12.929, 7.66], [10.706, 8.993, 9.475], [8.63, 6.45, 9.539], [14.279, 1.902, 9.976]]}}, "structure_relaxed_by_dft": {"cubic_cell_side_angstrom": 14.649, "positions_angstrom": {"Ge": [[14.63, 8.602, 13.598], [3.394, 0.843, 14.274], [13.513, 10.196, 5.654], [3.584, 8.005, 14.093], [0.681, 13.191, 5.103], [1.134, 0.388, 2.136], [2.031, 1.146, 10.894], [2.198, 6.618, 4.874], [1.188, 6.124, 1.418], [6.25, 9.656, 11.616], [6.953, 1.436, 5.849], [7.54, 12.81, 11.665], [8.141, 10.87, 3.419], [4.678, 3.47, 9.875], [5.358, 9.718, 1.891], [10.226, 12.036, 5.338], [12.353, 6.708, 6.412], [12.5, 11.341, 12.219], [13.54, 3.06, 0.453], [10.402, 14.12, 10.898], [10.523, 2.91, 0.636], [6.391, 1.081, 12.22], [0.51, 4.678, 7.465], [9.327, 1.299, 3.387], [11.097, 8.275, 12.18], [4.155, 3.86, 6.227]], "Se": [[0.525, 4.608, 14.355], [0.482, 10.664, 7.365], [8.654, 3.086, 6.087], [14.5, 10.977, 13.461], [5.589, 13.945, 10.873], [4.442, 5.83, 4.955], [14.013, 11.628, 3.826], [8.724, 3.585, 3.773], [14.544, 4.375, 9.778], [13.138, 7.148, 12.43], [2.724, 2.492, 12.703], [6.422, 3.342, 11.539], [12.298, 13.723, 12.288], [9.402, 6.728, 12.659], [11.352, 10.357, 6.573], [7.123, 11.149, 13.269], [10.714, 14.174, 6.259], [2.224, 13.425, 13.92], [8.655, 4.389, 0.62], [4.854, 9.076, 4.158], [2.962, 1.856, 1.732], [0.051, 8.234, 1.282], [14.494, 12.929, 7.339], [7.06, 8.213, 1.087], [10.954, 1.17, 9.336], [7.615, 9.494, 9.716], [3.546, 6.32, 1.119], [4.883, 2.062, 4.876], [6.424, 11.855, 2.141], [0.284, 0.753, 4.339], [1.416, 6.821, 7.149], [1.955, 3.005, 6.612], [12.107, 3.628, 2.287], [4.169, 10.617, 11.019], [11.876, 2.954, 13.352], [1.73, 13.558, 11.317], [8.708, 0.139, 12.619], [3.772, 1.393, 9.27], [9.037, 2.529, 9.57], [8.685, 7.609, 7.027], [8.048, 8.516, 3.278], [13.494, 8.006, 4.721], [3.592, 10.18, 0.376], [10.053, 6.25, 5.798], [9.189, 12.255, 10.024], [5.95, 12.95, 7.29], [3.004, 12.69, 5.005], [10.239, 11.937, 2.972], [12.64, 7.207, 8.752], [11.423, 0.719, 4.402], [0.855, 5.116, 3.519], [5.87, 4.118, 7.935], [1.926, 12.872, 1.831], [6.841, 0.415, 7.963], [7.573, 14.564, 4.125], [8.077, 11.083, 5.786], [13.139, 4.462, 6.173], [5.808, 0.828, 14.489], [3.613, 9.183, 9.142], [12.62, 10.741, 9.953], [10.74, 10.249, 13.391], [9.583, 0.793, 1.09], [14.102, 0.768, 0.474], [1.888, 7.797, 12.459], [3.299, 5.31, 10.384]], "Te": [[5.822, 7.422, 12.931], [10.656, 4.594, 9.296], [10.009, 6.502, 0.52], [4.823, 7.025, 9.037], [2.326, 9.132, 4.246], [3.464, 12.727, 7.551], [10.716, 8.884, 9.599], [8.705, 6.513, 9.515], [14.352, 1.874, 10.009]]}}, "run_times": ["melt and quench on a learned NEP in LAMMPS, and an anneal on PET-MAD-S 1.6, 6 runs (100 atoms): 822 to 862 s each on 4 vCPUs (Intel Xeon).", "r²SCAN+rVV10 relaxation in VASP, 6 runs (100 atoms): 465 to 1,928 s each on 16 vCPUs (AMD EPYC).", "r²SCAN response to a field in VASP, 3 runs (100 atoms): 2,319 to 4,218 s each on 16 vCPUs (AMD EPYC).", "r²SCAN+rVV10 force constants in VASP, 3 runs (100 atoms): 504 to 1,099 s each on 16 vCPUs (AMD EPYC, Intel Xeon).", "r²SCAN+rVV10 elastic constants in VASP, 6 runs (100 atoms): 1,022 to 1,694 s each on 16 vCPUs (AMD EPYC, Intel Xeon).", "HSE06 levels in VASP, 4 runs (100 atoms): 189 to 341 s each on 16 vCPUs (AMD EPYC, Intel Xeon).", "r²SCAN optical spectrum in VASP, 4 runs (100 atoms): 625 to 763 s each on 16 vCPUs (AMD EPYC).", "r²SCAN response to a field in VASP, with no result: 6,565 s on 16 vCPUs (AMD EPYC)."]}